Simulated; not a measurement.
{"formula": "Au2Pb", "space_group": "Fd-3m", "property": "Mössbauer parameters", "of": {"nucleus": "197Au"}, "method": {"name": "r²SCAN", "program": "dft", "known_error": "Those of linear gold(I) were 11 to 38% too small, and those of square-planar gold(III) up to 1.9 mm/s off, most of all where the measured one is near zero."}, "notes": ["Spin–orbit coupling is left out, which can move the gradients at and beside Au and Pb. In our tests it moved some heavy elements' by next to nothing, and Bi's in Bi₂Se₃ by over half.", "The remaining notes are on the crystal's structure and ground state.", "A real form can lie above another if it is made at high pressure or temperature. DFT can also misrank two forms, as r²SCAN puts rutile above anatase, and hcp Co above bcc."], "caution": "The crystal's structure or ground state is in some doubt; see the notes after the results.", "values": {"sites": {"Au": {"isomer_shift_mm_per_s": null, "quadrupole_splitting_mm_per_s": -2.25, "Vzz_1e21_V_per_m2": -21.3, "asymmetry": 0, "Vzz_axis": "along ⟨111⟩"}}}, "structure": {"origin_choice": 2, "cell": {"a": 8.043}, "sites": [["Au", "16c", 0, 0, 0], ["Pb", "8b", 0.375, 0.375, 0.375]], "relaxed_in": "r²SCAN", "starting_structure": "a measured one from the Crystallography Open Database"}, "ground_state": {"method": "r²SCAN", "program": "dft", "energy_above_hull_meV_per_atom": 14, "magnetic_order": "none"}, "notes_on_the_results": {"notes": ["The parameters are for atoms at rest. Velocities are for the γ ray of 77.3 keV. The splitting has the sign of eQVzz, for the ground level's tabulated quadrupole moment Q of +547 mb (Stone, IAEA, INDC(NDS)-0833, 2021).", "At Au the isomer shift comes out as +0.85 mm/s.", "By Löwdin's projections in the DFT code, Au's d orbitals hold 9.75 electrons, and dxy + dx²−y² − (dxz + dyz)/2 − dz² is +0.01, with z along the axis of Vzz. These counts move charge from anions to cations, so they compare only between sites with like neighbours, and to about 0.03 electron. A positive imbalance makes Vzz more positive, but uneven p orbitals, which aren't counted, often outweigh it.", "The isomer shift is against a source in Pt, from the density at the nucleus by a straight line that is fitted to the measured shifts of 12 sites. It misses those by nearly a fifth of their range, so the shift isn't given as a value.", "The remaining notes are on the crystal's structure and ground state.", "Another structure of this formula, one from the Materials Project in space group Pbcn, lies 6 meV per atom below the crystal."]}, "run_times": {"this_property": ["r²SCAN single point with electric field gradients (6 atoms, 15×15×15 k-mesh): 16 s on 4 vCPUs (Intel Xeon).", "r²SCAN single point with electric field gradients on a coarser k-mesh as a check (6 atoms, 11×11×11 k-mesh): 9 s on 4 vCPUs (Intel Xeon).", "r²SCAN single point (6 atoms, 9×9×9 k-mesh): 7 s on 4 vCPUs (AMD EPYC).", "Together these used 2.1 vCPU-minutes."]}}